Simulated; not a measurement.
{"material": "amorphous In₂O₃", "defect": "interstitial F", "method": "These results are calculated by density functional theory, in the hybrid HSE06 unless a key names another functional. The film is modelled by 6 periodic cells, with no surface, which were chosen from 8 for a low energy and a wide gap. First the learned potential PET-MAD-S 1.6 quenched them from the melt at about 60 K/ps, with springs to keep hot anions from pairing. r²SCAN then aged each by keeping whichever of over 100 local disturbances lowered it, and r²SCAN+rVV10 relaxed it to zero stress. Plain r²SCAN then relaxed its atoms once more. Each site is a random hollow of a cell. The film only relaxes about the defect, and isn't melted or annealed with it, so an impurity that was there during growth may be bonded otherwise. The search can move the defect by a bond or more, and to another place at each charge. Our plane-wave PAW DFT code relaxed each charge at fixed volume and spin, first in r²SCAN (500 eV) from distorted starts and from the neighbouring charges' structures, and then in HSE06 (450 eV) from the best of those, at the k-point (¼, ¼, ¼), with Γ too for the band edges. Spin–orbit coupling and zero-point motion are left out. Charged cells have Kumagai and Oba's correction, and vertical levels that of Gake et al., both in our own code, with the film's dielectric constants from perturbation theory in r²SCAN, at Γ in one to three of its cells.", "known_error": "In our tests, mostly on vacancies, H and main-group guests in oxides and nitrides, a site's thermodynamic level in HSE06 moved by 0.05 eV in VASP at the same structures (root mean square), by 0.2 in a cell four times as large, and by 0.2 with 60% more starts, which moved a mean of six sites by 0.1. Most hardly moved, and a few by 1 eV or more. Those starts moved HSE06's vertical levels by 0.4 eV, and formation energies in both HSE06 and r²SCAN by 0.2, apart from two sites in Si₃N₄. Where we compared them, HSE06's gaps of such cells lay from about 1.5 eV under measured ones (SiO₂ and AlN) to about 1 over (Nb₂O₅), so whether a level near an edge is in a real film's gap isn't settled.", "check_against_measurements": "In HSE06, eleven vertical levels in amorphous oxides were 0.9 eV from measured absorption, photoemission and detrapping energies (root mean square), which misses our bar of 0.6, though an absorption also has the attraction that these leave out. The error in a change was 1.2 eV, against 2.1 for predicting none. HSE06's thermodynamic levels in two silicate glasses failed against redox potentials in melts: under 80% of pairs were in order, and changes were worse than predicting none. A melt compensates each charge and these cells don't, and the errors follow the defect's charge, by about 1 eV for each unit.", "definitions": "A level is the Fermi level at which two relaxed charges are equal in energy, whatever barrier lies between them. A vertical level keeps the atoms of its first charge, and has no attraction between electron and hole. Each method's edges are its own highest filled and lowest empty levels of the same cell with nothing added. They can be tail states, and they and the film's own traps can lie on the miscoordinated atoms that a fast quench leaves. U is the level at which a charge gains an electron less that at which it loses one. It is given only at sites where every carrier is on or beside the defect, so its mean needn't be the difference of the mean levels. A carrier counts as spread if under about half of it lies in a sphere of 15 atoms' volume. So small a cell can't hold a shallow, hydrogen-like state. A state with no unpaired electron is spin-restricted. Each method has its own state of each charge, which is the lowest that it found, except that one with a spread carrier has to be 0.7 eV lower to count, and one with a carrier trapped elsewhere 0.5 eV. Charges that weren't tried can be lower, as the film itself can trap further carriers. A bond is any contact within 0.45 Å of the covalent radii's sum that no third atom bridges at over 80°. Formation energies have the Fermi level at the method's own valence edge, and exchange atoms with F₂ molecules. They leave out what the glass itself gained, where undoing the defect shows a gain. An atom's spin or share is that in its Voronoi cell.", "charges_tried": ["0", "−1"], "site": "5 of 6", "place_angstrom": [8.58, 10.66, 5.74], "the_host_cells_atoms_by_number_of_bonds_in_r2scan": {"In": {"4": 1, "5": 16, "6": 25}, "O": {"3": 18, "4": 45}}, "structure_before_relaxing_made_from_the_r2scan_host": {"lattice_angstrom": [[11.082, 0.088, -0.515], [0.084, 11.219, 0.023], [-0.516, 0.017, 11.372]], "positions_angstrom": {"In1": [3.21, 7.1, 1.6], "In2": [7.76, 7.06, 2.15], "In3": [7.23, 2.77, 7.62], "In4": [1.59, 1.68, 11.07], "In5": [4.67, 5.06, 7.81], "In6": [4.17, 2.0, 8.85], "In7": [0.44, 5.51, 0.31], "In8": [4.69, 6.57, 4.82], "In9": [-0.03, 9.4, 11.03], "In10": [6.62, 4.74, 10.38], "In11": [10.27, 2.87, 4.94], "In12": [2.03, 4.19, 6.14], "In13": [7.79, 0.8, 4.27], "In14": [5.88, 9.59, 2.87], "In15": [7.46, 8.31, 5.59], "In16": [10.37, 0.81, 7.76], "In17": [8.93, 3.39, 1.87], "In18": [9.41, 5.43, 7.63], "In19": [0.04, 0.72, 2.55], "In20": [10.26, 8.63, 7.57], "In21": [7.61, 4.67, 4.9], "In22": [3.17, 10.27, 1.17], "In23": [5.38, -0.2, 6.3], "In24": [1.41, 6.4, 8.99], "In25": [2.42, 9.97, 8.76], "In26": [5.77, 4.24, 2.2], "In27": [1.27, 4.18, 2.99], "In28": [5.88, 1.47, 0.74], "In29": [9.35, 2.78, 10.25], "In30": [10.54, 6.9, 4.77], "In31": [8.58, 10.85, 1.21], "In32": [5.67, 8.15, 8.27], "In33": [0.11, 8.11, 2.44], "In34": [7.49, 10.87, 8.99], "In35": [2.67, 9.39, 4.57], "In36": [10.71, 10.42, 4.84], "In37": [3.27, 1.39, 3.31], "In38": [5.89, 9.52, -0.27], "In39": [2.15, 0.8, 6.39], "In40": [2.9, 4.56, 11.06], "In41": [8.24, 7.45, 10.25], "In42": [4.92, 3.01, 5.35], "O43": [6.7, 10.21, 4.72], "O44": [1.82, 8.74, 1.4], "O45": [0.97, 8.45, 9.26], "O46": [10.6, 10.17, 0.95], "O47": [9.93, 4.34, 0.31], "O48": [9.5, 8.92, 5.66], "O49": [8.37, 2.82, 3.85], "O50": [9.68, 10.19, 8.94], "O51": [6.86, 9.66, 7.29], "O52": [3.96, 1.11, 5.29], "O53": [8.23, 4.2, 9.09], "O54": [4.55, 5.49, 1.16], "O55": [7.71, 6.32, 0.2], "O56": [0.66, 10.52, 7.33], "O57": [10.6, 7.63, -0.2], "O58": [1.55, 10.74, 10.7], "O59": [6.84, 0.37, 2.34], "O60": [4.86, 2.38, 2.39], "O61": [2.57, 0.8, 8.45], "O62": [7.72, 5.04, 2.74], "O63": [6.73, 0.17, 10.93], "O64": [2.75, 3.33, 4.2], "O65": [5.63, 3.45, 9.09], "O66": [1.21, 6.13, 2.27], "O67": [6.93, 8.95, 9.85], "O68": [3.42, 7.65, 3.67], "O69": [1.97, 0.9, 1.71], "O70": [6.42, 7.64, 3.71], "O71": [8.74, 7.32, 8.28], "O72": [9.57, 11.17, 3.2], "O73": [7.42, 9.04, 1.39], "O74": [0.33, 4.84, 4.98], "O75": [9.01, 3.77, 6.41], "O76": [10.92, 2.77, 2.84], "O77": [11.05, 2.01, 9.34], "O78": [1.33, 0.1, 4.44], "O79": [5.76, 7.34, 6.39], "O80": [4.69, 11.21, 0.14], "O81": [4.67, 8.66, 1.22], "O82": [0.08, 6.66, 7.31], "O83": [2.88, 4.98, 8.99], "O84": [5.43, 4.7, 4.19], "O85": [6.99, 3.3, 0.66], "O86": [9.53, 1.6, 0.71], "O87": [5.79, 12.0, 8.19], "O88": [5.74, 6.25, 9.14], "O89": [3.49, 2.55, 10.79], "O90": [9.59, 0.9, 5.74], "O91": [1.75, 3.68, 0.8], "O92": [9.65, 7.33, 2.91], "O93": [4.15, 9.03, 9.37], "O94": [0.89, 2.47, 6.62], "O95": [6.27, 4.3, 6.54], "O96": [0.7, 8.58, 4.52], "O97": [3.92, 10.51, 3.19], "O98": [3.43, 9.99, 6.46], "O99": [1.84, 6.4, 11.13], "O100": [6.57, 1.68, 5.75], "O101": [8.49, 1.46, 8.64], "O102": [3.35, 5.79, 6.27], "O103": [3.7, 3.16, 7.07], "O104": [-0.19, 5.17, 9.62], "O105": [8.58, 6.38, 5.56], "F106": [8.58, 10.66, 5.74]}}, "gap_in_hse06_ev": 2.21, "gap_in_r2scan_ev": 1.24, "levels": [{"charges": "0/−1", "above_valence_edge_in_hse06_ev": 1.36, "below_conduction_edge_in_hse06_ev": 0.85, "above_valence_edge_in_r2scan_ev": 0.72, "notes_on_hse06": ["Here a carrier lies mainly on the film's atoms beyond the defect's first neighbours at charge 0, in a trap that the film has anyway or that the defect made."]}], "states_in_hse06": [{"charge": "0", "unpaired_electrons": 1, "carriers": "some trapped elsewhere in the film", "lowest_of_the_charges_tried_at_fermi_levels": "below 1.36 eV", "formation_energy_in_hse06_ev": -1.49, "formation_energy_in_r2scan_ev": -2.04, "bonds_of_the_added_F": "In at 2.17, In at 2.37 Å", "atoms_with_most_spin": [{"atom": "O51", "spin": 0.56, "from_the_added_atom_angstrom": 3.6, "bonds": "In at 2.14, In at 2.31, In at 2.34 Å"}, {"atom": "O98", "spin": 0.4, "from_the_added_atom_angstrom": 5.4, "bonds": "In at 2.10, In at 2.19, In at 2.23 Å"}], "unpaired_electrons_tried_in_either_method": [1], "starts": {"HSE06": 2, "r²SCAN": 22}, "largest_force_ev_per_angstrom": 0.016, "relaxed_positions_of_atoms_that_moved_over_0.15_angstrom": {"In2": [7.88, 7.05, 2.0], "In5": [4.59, 4.88, 7.84], "In8": [4.84, 6.63, 4.9], "In9": [-0.04, 9.35, 11.18], "In11": [10.32, 3.02, 4.81], "In12": [1.8, 4.52, 6.65], "In15": [7.68, 8.21, 5.4], "In16": [10.43, 1.44, 7.52], "In20": [9.93, 9.06, 7.71], "In23": [5.53, -0.15, 6.18], "In24": [1.25, 6.52, 9.11], "In25": [2.13, 10.05, 8.74], "In27": [1.41, 4.16, 3.05], "In32": [5.2, 8.06, 8.13], "In34": [7.47, 10.97, 9.12], "In35": [2.8, 9.31, 4.67], "In38": [5.77, 9.49, -0.4], "In39": [2.21, 1.09, 6.35], "In41": [8.24, 7.81, 10.15], "In42": [4.77, 3.08, 5.31], "O43": [6.87, 10.16, 4.75], "O45": [0.69, 8.5, 9.25], "O46": [10.68, 10.17, 1.1], "O48": [9.7, 8.78, 5.65], "O50": [9.23, 9.79, 9.61], "O51": [4.45, 9.28, 6.28], "O55": [7.74, 6.47, -0.01], "O56": [0.09, 10.63, 7.69], "O57": [10.54, 7.6, -0.05], "O64": [2.82, 3.17, 4.17], "O67": [6.58, 8.98, 9.47], "O70": [6.55, 7.64, 3.63], "O77": [11.01, 2.16, 9.38], "O78": [1.26, 0.28, 4.48], "O79": [6.1, 7.33, 6.42], "O82": [0.37, 6.13, 7.21], "O83": [2.62, 4.96, 8.83], "O87": [5.69, 11.7, 8.19], "O88": [5.44, 6.2, 9.14], "O90": [9.65, 1.08, 5.56], "O93": [3.81, 8.96, 9.37], "O94": [0.76, 2.58, 6.78], "O98": [2.42, 10.09, 6.58], "O103": [3.56, 3.07, 7.05], "O104": [-0.28, 5.24, 9.73], "O105": [8.69, 6.27, 5.51], "F106": [7.82, 10.03, 7.2]}}, {"charge": "−1", "unpaired_electrons": 0, "lowest_of_the_charges_tried_at_fermi_levels": "above 1.36 eV", "formation_energy_in_hse06_ev": -0.13, "formation_energy_in_r2scan_ev": -1.33, "correction_included_in_hse06_ev": 0.01, "bonds_of_the_added_F": "In at 2.18, In at 2.33 Å", "unpaired_electrons_tried_in_either_method": [0], "starts": {"HSE06": 1, "r²SCAN": 14}, "largest_force_ev_per_angstrom": 0.042, "relaxed_positions_of_atoms_that_moved_over_0.15_angstrom": {"In2": [7.9, 7.05, 2.02], "In8": [4.91, 6.63, 4.9], "In11": [10.38, 3.03, 4.81], "In12": [1.85, 4.56, 6.65], "In13": [7.96, 0.79, 4.3], "In15": [7.72, 8.19, 5.41], "In16": [10.39, 1.56, 7.54], "In20": [9.87, 9.09, 7.76], "In23": [5.56, -0.19, 6.19], "In24": [1.27, 6.53, 9.12], "In25": [2.01, 10.08, 8.68], "In27": [1.45, 4.18, 3.05], "In30": [10.72, 6.9, 4.81], "In32": [5.17, 8.1, 8.03], "In34": [7.46, 10.98, 9.15], "In35": [2.91, 9.26, 4.82], "In36": [10.98, 10.45, 4.96], "In38": [5.67, 9.48, -0.47], "In39": [2.19, 1.12, 6.31], "In41": [8.2, 7.82, 10.17], "O43": [6.94, 10.14, 4.75], "O45": [0.65, 8.48, 9.26], "O46": [10.7, 10.19, 1.08], "O48": [9.75, 8.79, 5.67], "O50": [9.15, 9.76, 9.69], "O51": [4.51, 9.29, 6.28], "O55": [7.72, 6.48, 0.01], "O56": [-0.06, 10.71, 8.04], "O57": [10.52, 7.6, -0.03], "O64": [2.86, 3.2, 4.19], "O67": [6.52, 8.99, 9.45], "O68": [3.59, 7.59, 3.7], "O70": [6.58, 7.63, 3.64], "O74": [0.49, 4.82, 4.95], "O75": [9.14, 3.65, 6.53], "O76": [10.91, 2.91, 2.74], "O77": [11.02, 2.25, 9.4], "O78": [1.3, 0.52, 4.36], "O79": [6.2, 7.21, 6.44], "O82": [0.4, 6.13, 7.22], "O83": [2.65, 4.98, 8.84], "O87": [5.75, 11.79, 8.18], "O88": [5.44, 6.25, 9.14], "O89": [3.38, 2.57, 10.68], "O90": [9.79, 1.05, 5.55], "O93": [3.74, 8.98, 9.28], "O94": [0.8, 2.63, 6.8], "O96": [0.86, 8.57, 4.49], "O98": [1.89, 10.18, 6.44], "O102": [3.52, 5.85, 6.29], "O104": [-0.27, 5.26, 9.74], "O105": [8.76, 6.22, 5.53], "F106": [7.81, 10.03, 7.22]}}]}